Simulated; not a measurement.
{"formula": "Mn5Ru6Ga", "space_group": "Cmmm", "property": "Mössbauer parameters", "of": {"nucleus": "99Ru"}, "method": {"name": "r²SCAN", "program": "dft", "known_error": "In our tests its isomer shifts missed 11 measured ones by 0.06 mm/s on average, of a range of 1.9."}, "notes": ["The parameters are for atoms at rest. Velocities are for the γ ray of 89.4 keV. The coupling is eQVzz, for the excited level's tabulated quadrupole moment Q of +231 mb (Stone, IAEA, INDC(NDS)-0833, 2021). A site's number counts its element's sites in the structure's order.", "The hyperfine field rests on the calculated magnetic order, leaves out its orbital and dipolar parts, which can be as large, and isn't given as a value. In our tests on two oxides, with parallel spins, it was 0.9 and 2.9 times the measured one.", "The isomer shift is against Ru metal, from the density at the nucleus by a straight line that is fitted to the measured shifts of 11 sites. Four of those are complex ions, which we calculated in salts of our own choice. We haven't compared this nucleus's calculated couplings with measured ones.", "The gradients are those of the magnetic state, whose order, uneven filling of the orbitals or slight distortion can give a site a gradient or an asymmetry that the structure's symmetry forbids.", "The remaining notes are on the crystal's structure and ground state.", "r²SCAN can give a metal moments that are too large, or that the real one lacks, and can choose the wrong order.", "r²SCAN's large moments on Mn made several metals' volumes over 5% too large in our tests."], "structure": {"cell": {"a": 4.228, "b": 12.676, "c": 5.998}, "sites": [["Mn", "2a", 0, 0, 0], ["Mn", "4i", 0, 0.3323, 0], ["Mn", "4j", 0, 0.3336, 0.5], ["Ru", "4l", 0, 0.5, 0.2465], ["Ru", "8n", 0, 0.167, 0.2487], ["Ga", "2d", 0, 0, 0.5]], "relaxed_in": "r²SCAN", "starting_structure": "a calculated one from the Alexandria database"}, "values": {"sites": {"Ru1": {"isomer_shift_mm_per_s": -0.22, "quadrupole_coupling_mm_per_s": 0.1, "Vzz_1e21_V_per_m2": 1.3, "asymmetry": 0.12, "Vzz_axis": "along b", "contact_hyperfine_field_T": null}, "Ru2": {"isomer_shift_mm_per_s": -0.16, "quadrupole_coupling_mm_per_s": 0.05, "Vzz_1e21_V_per_m2": 0.59, "asymmetry": 0.44, "Vzz_axis": "along a", "contact_hyperfine_field_T": null}}, "mean_isomer_shift_mm_per_s": -0.18}, "ground_state": {"method": "r²SCAN", "program": "dft", "energy_above_hull_meV_per_atom": 12, "magnetic_order": "ferromagnetic"}, "notes_on_the_results": {"notes": ["At Ru1 the calculation gives a contact hyperfine field of −27.8 T, counted as positive along the crystal's net spin moment.", "At Ru2, a coarser mesh of k-points changes the quadrupole coupling by 0.01 mm/s.", "At Ru2 the calculation gives a contact hyperfine field of −34.2 T, counted as positive along the crystal's net spin moment.", "By Löwdin's projections, Ru1's d orbitals hold 7.45 electrons, and dxy + dx²−y² − (dxz + dyz)/2 − dz² is +0.02, with z along the axis of Vzz; Ru2's d orbitals hold 7.45 electrons, and dxy + dx²−y² − (dxz + dyz)/2 − dz² is 0.00, with z along the axis of Vzz. These counts move charge from anions to cations, so they compare only between sites with like neighbours, and to about 0.03 electron. A positive imbalance makes Vzz more positive, but uneven p orbitals, which aren't counted, often outweigh it."]}, "run_times": {"this_property": ["r²SCAN single point with electric field gradients, 2 runs (12 atoms, spin-polarised): 23 s (540 k-points) and 51 s (1,152 k-points) on 16 vCPUs (AMD EPYC).", "r²SCAN single point (12 atoms, 540 k-points, spin-polarised): 60 s on 16 vCPUs (Intel Xeon).", "Together these used 36 vCPU-minutes."]}}